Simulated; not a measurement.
{"formula": "La2Br5Cl", "space_group": "Pm", "property": "orbital make-up of the electronic states", "method": {"name": "r²SCAN+rVV10, with Löwdin's projections of the states", "program": "our DFT code", "known_error": "In our tests on 61 crystals, our DFT code and VASP agreed within 0.05 eV on a centre and 1 point on a share nine times in ten, but another choice of orbitals often changes a share by 10 to 60% of itself, and typically moves a centre by 0.1 eV, or by 0.3 for an early metal's d and 0.7 for a metal's p."}, "notes": ["Our DFT code projects the states on free atoms' orbitals, made orthogonal by Löwdin's method, and our own script averages over energy, so counts and shares are approximate.", "A shell's centre is the mean energy of the middle 80% of its filled states, over all its element's atoms, and its marks are the means around their 10% and 90% points. Its count includes its share of the bonds, so a formally empty shell has one too.", "Energies are from the valence-band top, and states are counted down to −12 eV, or −17 for La 5d, Br 4p and Cl 3p. A shell may have gaps between its marks, so its centre is a mean and needn't be a level. Weight in a distant band can pull a mark far out, and the centre too.", "The shares of the highest filled and the lowest empty state are means over any states that are degenerate with them. Those within 0.3 eV can differ, since a flatter band nearby can outweigh that state.", "The rest of the states lies in shells that aren't named, such as most elements' outer s, or in no orbital, as between the atoms. Most metals' empty p shells aren't projected on, so their neighbours' counts and shares take in part of that weight.", "The d shell of La is wide enough to take in part of the neighbours' states, so its weight in the filled states can be too high.", "The f shell of La is empty in the free atom, so its count is mixed in from other states, and its weight in the filled states depends much on the projection.", "r²SCAN puts the empty f levels of La too low, so their share of the lowest empty states can be too high.", "These states are calculated without spin–orbit coupling, which would split Br 4p.", "The remaining notes are on the crystal's structure and ground state.", "The gap of a halide in r²SCAN+rVV10 is typically 25 to 35% too narrow, by our tests."], "structure": {"cell": {"a": 7.79, "b": 4.481, "c": 7.859, "beta": 118.46}, "sites": [["La", "1a", 0, 0, 0], ["La", "1b", 0.3306, 0.5, 0.6677], ["Br", "1a", 0.044, 0, 0.428], ["Br", "1a", 0.3721, 0, 0.953], ["Br", "1a", 0.5893, 0, 0.63], ["Br", "1b", 0.2841, 0.5, 0.2523], ["Br", "1b", 0.7501, 0.5, 0.0384], ["Cl", "1b", 0.9864, 0.5, 0.7472]], "relaxed_in": "r²SCAN+rVV10", "starting_structure": "a calculated one from the Open Quantum Materials Database"}, "values": {"filled_shells": {"La 5d": {"electrons_per_atom": 1.6, "centre_eV": null, "lower_mark_eV": null, "upper_mark_eV": -0.8}, "La 4f": {"electrons_per_atom": 0.2, "centre_eV": -1.25, "lower_mark_eV": -2.5, "upper_mark_eV": -0.4}, "Br 4p": {"electrons_per_atom": 5.4, "centre_eV": -1.51, "lower_mark_eV": -3.0, "upper_mark_eV": -0.3}, "Cl 3p": {"electrons_per_atom": 5.4, "centre_eV": -2.16, "lower_mark_eV": -3.2, "upper_mark_eV": -0.7}}, "shares_within_0.3_eV_of_the_valence_band_top_percent": {"Br 4p": 89, "Cl 3p": 6, "La 5d": 2, "La 4f": 1, "the rest": 1}, "shares_within_0.3_eV_of_the_conduction_band_bottom_percent": {"La 4f": 96, "La 5d": 3, "Br 4p": 1, "the rest": 1}, "shares_of_the_highest_filled_state_percent": {"Br 4p": 92, "Cl 3p": 6, "La 5d": 1, "the rest": 1}, "shares_of_the_lowest_empty_state_percent": {"La 4f": 73, "La 5d": 20, "Br 4p": 2, "the rest": 4}}, "ground_state": {"method": "r²SCAN+rVV10", "program": "our DFT code", "energy_above_hull_meV_per_atom": 4, "magnetic_order": "none"}, "notes_on_the_results": {"notes": ["Part of La 5d lies far down, among the s bands, which pull its lower mark down to −13.6 eV, and can pull its centre too, which comes out at −3.30 eV, so neither is given as a value."]}, "run_times": {"this_property": ["Our DFT code, r²SCAN+rVV10 single point with density of states (8 atoms, 96 k-points, 832-point k-mesh for the density of states): 75 s on 16 vCPUs (Intel Xeon)."]}}